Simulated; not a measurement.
{"formula": "LaMn4Si2", "space_group": "Cmmm", "property": "magnetocrystalline anisotropy and orbital moments", "method": {"name": "r²SCAN with spin–orbit coupling, in the projected form, by second variation, summed by tetrahedra", "program": "dft", "known_error": "On 20 ferromagnetic metals in our tests, given their measured structures and orders, it had the measured easy direction for 16 and the anisotropy constant within a factor of two for 10, but another order can reverse its sign. r²SCAN has no unique form for spins that can tilt. On 60 random magnets with small cells, in the DFT code but with smearing, older PAW data and coarser k-meshes, the spin–orbit part in its multicollinear form, which we trust less, differed from the projected form's by a median of 21%, and had the other sign for 6. In the projected form, second variation came within 10% of self-consistent runs for 56 of the 58 of those that had both."}, "notes": ["These values belong to the calculated collinear order, which may well not be the real one, and another order would have others.", "The anisotropy is for 0 K, and includes the dipolar energy. We haven't tested the orbital moments against measurements.", "The remaining notes are on the crystal's structure and ground state.", "r²SCAN can give a metal moments that are too large, or that the real one lacks, and can choose the wrong order.", "r²SCAN's large moments on Mn made several metals' volumes over 5% too large in our tests."], "caution": "The crystal's structure or ground state is in some doubt; see the notes after the results.", "values": {"anisotropy_constant_MJ_per_m3": 0.19, "anisotropy_energy_meV_per_magnetic_atom": 0.038, "easy_axis": "c", "hard_axis": "b", "direction_is_clear_of_the_k_point_error": true, "orbital_moments_μB": {"spins along c": {"La": -0.01, "Mn1": 0.001, "Mn2": 0.007}, "spins along a": {"La": -0.01, "Mn1": 0.006, "Mn2": 0.004}}}, "structure": {"cell": {"a": 4.171, "b": 14.287, "c": 4.173}, "sites": [["La", "2a", 0, 0, 0], ["Mn", "4i", 0, 0.3092, 0], ["Mn", "4j", 0, 0.1921, 0.5], ["Si", "4j", 0, 0.4129, 0.5]], "relaxed_in": "r²SCAN", "starting_structure": "a calculated one from the Alexandria database"}, "ground_state": {"method": "r²SCAN", "program": "dft", "energy_above_hull_meV_per_atom": 41, "magnetic_order": "antiferromagnetic"}, "notes_on_the_results": {"notes": ["In the calculated order, spins are opposed in all of the Mn2–Mn2 pairs at 2.66 Å and in all of the Mn1–Mn2 pairs at 2.67 Å. An element's sites are numbered as they come in the structure. The real crystal's pattern can be another.", "Spin–orbit coupling is added to the collinear state by second variation. In r²SCAN the spin moments within atomic spheres are Mn1 ±3.75, Mn2 ±3.71, Si ±0.09 μB.", "The easiest direction is c. Spins along a cost 0.0377 meV per magnetic atom more, and along b, the hardest, 0.0875. The barrier between the first two is K = 0.194 MJ/m³, to within about 0.026 from the k-points and how they are summed.", "In meV per magnetic atom, the energy along a less that along c is made of +0.0395 from spin–orbit coupling in second variation with smearing, −0.0018 from removing the smearing and +0.0000 from the dipolar fields between the atoms (without a sample's shape). Half the change in each element's spin–orbit energy is La +0.0353, Mn +0.0020, Si −0.0002. That splits what two elements cause together equally between them, and would add up to the first part if second order were exact.", "Orbital moments are means over a site's atoms, projected on orthogonalised (Löwdin) atomic orbitals, in second variation, and positive where parallel to the atom's spin.", "The dipolar part is summed over the spin density of the run without spin–orbit coupling. It leaves out each atom's field on itself, taking an atom to be all the points that lie nearest to it.", "In its projected form, r²SCAN sees the spin density only along the direction that is being tested, so a tilt of the spins away from that direction has no exchange field.", "The finest k-mesh has 1,344 points. The directions' energies are summed on it by tetrahedra, which have no smearing but converge more slowly with the k-mesh. The density, the spin and orbital moments and the elements' shares have a Gaussian smearing of 0.1 eV. The PAW data and the cutoff, of 528 eV, are the defaults of the DFT code.", "The remaining notes are on the crystal's structure and ground state.", "Against the structure on which the magnetic orders were first compared, the lowest one's relaxation strains the crystal by up to 2.7% and shifts atoms by up to 0.06 Å."]}, "run_times": {"this_property": ["r²SCAN single point (14 atoms, 168 k-points, spin-polarised): 26 s on 8 vCPUs (Intel Xeon).", "NumPy and SciPy, dipolar sum over the spin density: 6 s on 8 vCPUs (Intel Xeon).", "r²SCAN single point with force-theorem magnetic anisotropy, continued from the converged state (14 atoms, 168 k-points, 1,344-point k-mesh for the non-self-consistent bands, spin-polarised): 3.7 min on 8 vCPUs (Intel Xeon).", "Together these used 34 vCPU-minutes."]}}